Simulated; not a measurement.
{"formula": "Pd8Ge2Sb", "space_group": "C2/m", "property": "electric field gradients and quadrupole couplings", "method": {"name": "r²SCAN", "program": "our DFT code", "known_error": "In our tests on 74 crystals, 83 quadrupole couplings of various elements lay typically 10% from the measured ones, and within 25% four times in five, though small ones can be far off."}, "notes": ["The gradients are for atoms at rest. Vzz is the tensor's principal value of largest size. A coupling is the size of eQVzz/h, for the isotope's tabulated quadrupole moment Q (Stone, IAEA, INDC(NDS)-0833, 2021). A site's number counts its element's sites in the structure's order.", "Spin–orbit coupling is left out, which can move the gradients at and beside Sb. In our tests it moved some heavy elements' by next to nothing, and Bi's in Bi₂Se₃ by over half."], "caution": "Some of these results are doubtful; see the notes after them.", "values": {"sites": {"Pd1": {"Vzz_1e21_V_per_m2": -2.78, "asymmetry": 0.51, "isotope": "105Pd", "quadrupole_coupling_size_MHz": 44.4, "highest_NQR_line_MHz": 12.7}, "Pd2": {"Vzz_1e21_V_per_m2": -1.26, "asymmetry": 0.78, "isotope": "105Pd", "quadrupole_coupling_size_MHz": 20.1, "highest_NQR_line_MHz": 5.52}, "Pd3": {"Vzz_1e21_V_per_m2": -1.93, "asymmetry": 0.47, "isotope": "105Pd", "quadrupole_coupling_size_MHz": 30.8, "highest_NQR_line_MHz": 8.88}, "Pd4": {"Vzz_1e21_V_per_m2": 6.37, "asymmetry": 0.33, "isotope": "105Pd", "quadrupole_coupling_size_MHz": 102, "highest_NQR_line_MHz": 29.9}, "Ge": {"Vzz_1e21_V_per_m2": -2.95, "asymmetry": 0.56, "isotope": "73Ge", "quadrupole_coupling_size_MHz": 14.0, "highest_NQR_line_MHz": 2.27}, "Sb": {"Vzz_1e21_V_per_m2": -10.2, "asymmetry": 0.75, "Vzz_axis": "at 50° to its shortest bond (to Pd)", "isotope": "121Sb", "quadrupole_coupling_size_MHz": 133, "highest_NQR_line_MHz": 36.8}}}, "structure": {"cell": {"a": 14.725, "b": 4.035, "c": 6.221, "beta": 110.5}, "sites": [["Pd", "4i", 0.0943, 0, 0.4676], ["Pd", "4i", 0.1741, 0, 0.9516], ["Pd", "4i", 0.306, 0, 0.7025], ["Pd", "4i", 0.468, 0, 0.2435], ["Ge", "4i", 0.3127, 0, 0.314], ["Sb", "2a", 0, 0, 0]], "relaxed_in": "r²SCAN", "starting_structure": "a calculated one from the Alexandria database"}, "ground_state": {"method": "r²SCAN", "program": "our DFT code", "energy_above_hull_meV_per_atom": 13, "magnetic_order": "none"}, "notes_on_the_results": {"notes": ["By Löwdin's projections, Sb's p orbital along the axis of Vzz holds 1.16 electrons, and the two across it 1.08 each on average. These counts move charge from anions to cations, so they compare only between sites with like neighbours, and to about 0.03 electron. In our tests an imbalance of under 0.2 electron followed the gradient poorly.", "The gradient at Pd1, Pd2, Pd3 and Pd4 is what is left of large parts that cancel. In our repeats of gradients over 0.3 × 10²¹ V/m² that passed our other checks, our DFT code's and VASP's sizes differed by over a quarter at 3 of 36 sites of Pd and 12 of 55 of Pt.", "At Pd1, Pd2, Pd3, Pd4 and Ge, a coarser mesh of k-points may change the gradient by up to a quarter, or by 0.04 × 10²¹ V/m² where it is small."]}, "run_times": {"this_property": ["Our DFT code, r²SCAN single point with electric field gradients, 2 runs (11 atoms): 16 s (512 k-points) and 29 s (1,250 k-points) on 16 vCPUs (AMD EPYC).", "Our DFT code, r²SCAN single point (11 atoms, 512 k-points): 24 s on 16 vCPUs (AMD EPYC).", "Together these used 18 vCPU-minutes."]}}